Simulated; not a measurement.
{"formula": "Cr2SiO4", "space_group": "Fddd", "property": "the elastic constants, and the bulk, shear and Young's moduli", "method": {"name": "small strains, starting from the crystal as relaxed in PBE+U (U = 2.8 eV on Cr)", "program": "our DFT code", "run_in": "PBE+U", "as_run": ["Our DFT code strained the relaxed crystal, in PBE+U."], "by_quantity": ["bulk modulus: PBE+U, Hill's mean"], "in_general": "The cell is strained slightly along each independent direction, its atoms are relaxed, and the elastic constants are read from the stresses, in the ground state's own method and magnetic order. The moduli are Hill's means for a dense polycrystal at 0 K. They say how a perfect crystal gives at first, and nothing of when it yields or breaks. Our DFT code, VASP or ABINIT gives the forces and stresses, and our own scripts fit the constants to them. Outside our DFT code they also relax the atoms, and they correct VASP's stress for its cutoff."}, "notes": ["Our DFT code strained the relaxed crystal, in PBE+U."], "caution": "Some of these results are doubtful; see the notes after them.", "values": {"bulk_modulus_in_GPa": 93, "shear_modulus_in_GPa": 55, "Young's_modulus_in_GPa": 138}, "structure": {"origin_choice": 2, "cell": {"a": 5.715, "b": 10.058, "c": 11.314}, "sites": [["Cr", "16f", 0.125, 0.4803, 0.125], ["Si", "8a", 0.125, 0.125, 0.125], ["O", "32h", 0.0443, 0.2738, 0.4511]], "relaxed_in": "PBE+U (U = 2.8 eV on Cr)", "starting_structure": "a measured one from the Crystallography Open Database"}, "notes_on_the_results": {"notes": ["Elastic constants in GPa (atoms relaxed under strains of about 1%, x along a and y in the plane of a and b): C₁₁ = 265, C₁₂ = 49.5, C₁₃ = 123, C₂₂ = 66.0, C₂₃ = 34.0, C₃₃ = 362, C₄₄ = 29.1, C₅₅ = 84.9, C₆₆ = 47.2.", "A polycrystal, by Hill's mean: bulk modulus 92.9 GPa, shear modulus 55.3 GPa, Young's modulus 138 GPa, Poisson's ratio 0.25. The crystal is so anisotropic that the mean is only a rough guide, since Reuss's and Voigt's bounds put the bulk modulus between 62.9 and 123 GPa and the shear modulus between 45.9 and 64.7 GPa."]}, "run_times": {"this_calculation": ["Our DFT code, PBE+U relaxation in a fixed cell for the elastic constants, 7 runs (14 atoms, 5×5×5 k-mesh, spin-polarised): from 9 s (2 steps) to 31 s (6 steps) on 16 vCPUs, summing to 2.6 min."]}}